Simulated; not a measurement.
{"formula": "CaNb2O3(PO4)2", "space_group": "C2/c", "property": "lattice thermal conductivity", "of": {"temperature_K": 300}, "method": {"name": "the phonons' Boltzmann equation with three-phonon, four-phonon and isotope scattering, and wave-like tunnelling between branches, on forces from r²SCAN", "program": "The DFT code, phono3py 4.13 and FourPhonon 1.3, with our own scripts for the force constants", "known_error": "In our test of r²SCAN near 300 K on 44 crystals that are bonded in three dimensions, it lay typically 13% above single crystals' measured values and 50% above polycrystals', and one in ten was off by a factor of 2."}, "notes": ["The crystal is taken as perfectly ordered, and any mixing of its elements on one kind of site, as in a solid solution, would usually lower the conductivity, and greatly if their masses differ widely.", "The conductivity is a mean over directions, for the perfect lattice as it is at 0 K, whether or not that survives to this temperature.", "The force constants were fitted to the forces in 70 randomly displaced supercells, with Born charges found by perturbation theory with r²SCAN.", "The strongest bonds set the cubic forces' share, which says little of a loosely held atom.", "The carriers' medians are weighted by the heat that each mode carries, and that of the free path needn't be the product of the other two. These medians follow whichever modes still carry the heat, so more scattering can raise them.", "Branches are counted from the lowest at each wavevector.", "The phonons' mesh has 162 wavevectors, and a listed mode's share of the heat is that of all its equivalent wavevectors together. The modes nearest Γ also stand for the longer waves that the mesh misses, so their shares, and those of the lowest frequencies, depend on the mesh.", "Tunnelling between branches is in the conductivity, and is left out of the shares of the heat and of the medians.", "The grains' walls are taken to scatter every phonon. The values by axis within one grain have the bulk crystal's tunnelling.", "An element's sites are numbered in the order in which the structure lists them.", "Wavevectors q are in the reciprocal axes of the conventional cell.", "The remaining notes are on the crystal's structure and ground state.", "In a wide-gap oxide of Ti, V, Nb, Ta, Mo or W, the gap in r²SCAN is typically 0 to 15% below the measured edge of absorption, by our tests."], "structure": {"cell": {"a": 14.952, "b": 10.811, "c": 5.231, "beta": 93.72}, "sites": [["Ca", "4e", 0, 0.106, 0.25], ["Nb", "8f", 0.1246, 0.3804, 0.2377], ["P", "8f", 0.1476, 0.1671, 0.7452], ["O", "4e", 0, 0.3327, 0.25], ["O", "8f", 0.0842, 0.0689, 0.6342], ["O", "8f", 0.1117, 0.4751, 0.9267], ["O", "8f", 0.1191, 0.2141, 0.006], ["O", "8f", 0.1495, 0.2752, 0.5526], ["O", "8f", 0.2439, 0.1155, 0.7862]], "relaxed_in": "r²SCAN", "starting_structure": "a calculated one from the Materials Project"}, "values": {"conductivity_W_per_m_K": 3.0, "conductivity_by_axis_W_per_m_K": {"a": 3.6, "b": 2.1, "c": 3.1}, "isotopically_pure_conductivity_W_per_m_K": 3.0, "conductivity_in_100_nm_grains_W_per_m_K": 2.5, "conductivity_by_axis_within_one_100_nm_grain_W_per_m_K": {"a": 3.0, "b": 1.8, "c": 2.6}, "frequency_below_which_heat_is_carried_in_100_nm_grains_cm-1": {"50%": 83, "90%": 319}, "percent_of_heat_by_the_lowest_three_branches_in_100_nm_grains": 49, "lattice_thermal_diffusivity_mm2_per_s": 1.4, "isochoric_heat_capacity_MJ_per_m3_K": 2.15, "heat_carriers": {"median_free_path_nm": 14, "median_speed_km_per_s": 3.2, "median_lifetime_ps": 4.2, "percent_of_heat_capacity_that_carries_half_the_heat": 0.8}, "frequency_below_which_heat_is_carried_cm-1": {"50%": 67, "90%": 275}, "percent_of_heat_by_frequency_cm-1": {"0 to 100": 65, "100 to 200": 18, "200 to 300": 7, "300 to 400": 2, "400 to 500": 1, "500 to 600": 1, "over 600": 5}, "percent_of_heat_by_branch": {"1": 18, "2": 25, "3": 15, "4": 2, "5": 4, "6": 3, "7 to 96": 33}, "modes_that_carry_the_most_heat": [{"branch": 3, "at": "q = (0, 0, 1/9)", "equivalent_wavevectors": 2, "frequency_cm-1": 46, "speed_km_per_s": 6.1, "lifetime_ps": 15, "percent_of_heat": 4.3}, {"branch": 3, "at": "q = (1/3, 0, 0)", "equivalent_wavevectors": 2, "frequency_cm-1": 61, "speed_km_per_s": 7.5, "lifetime_ps": 8.7, "percent_of_heat": 4.2}, {"branch": 1, "at": "q = (1/3, 0, 0)", "equivalent_wavevectors": 2, "frequency_cm-1": 28, "speed_km_per_s": 3.8, "lifetime_ps": 34, "percent_of_heat": 4.1}, {"branch": 2, "at": "q = (1/3, 0, 0)", "equivalent_wavevectors": 2, "frequency_cm-1": 28, "speed_km_per_s": 3.7, "lifetime_ps": 28, "percent_of_heat": 3.2}, {"branch": 2, "at": "q = (1/3, 1/3, 0)", "equivalent_wavevectors": 4, "frequency_cm-1": 52, "speed_km_per_s": 3.5, "lifetime_ps": 11, "percent_of_heat": 2.8}, {"branch": 2, "at": "q = (0, 1/3, 1/9)", "equivalent_wavevectors": 4, "frequency_cm-1": 47, "speed_km_per_s": 3.2, "lifetime_ps": 13, "percent_of_heat": 2.5}, {"branch": 1, "at": "q = (0, 0, 1/9)", "equivalent_wavevectors": 2, "frequency_cm-1": 26, "speed_km_per_s": 3.7, "lifetime_ps": 22, "percent_of_heat": 2.4}, {"branch": 2, "at": "q = (1/3, 0, −1/9)", "equivalent_wavevectors": 2, "frequency_cm-1": 40, "speed_km_per_s": 3.9, "lifetime_ps": 19, "percent_of_heat": 2.3}], "heat_capacity_weighted_anharmonic_linewidth_percent_of_frequency": 2.6, "cubic_forces_at_classical_thermal_displacements_percent_of_harmonic": 13, "four_phonon_percent_of_heat_carrying_phonons_scattering": 11, "tunnelling_percent_of_conductivity": 24}, "ground_state": {"method": "r²SCAN", "program": "dft", "energy_above_hull_meV_per_atom": 0, "magnetic_order": "none"}, "notes_on_the_results": {"notes": ["The conductivity would be 10% higher without four-phonon scattering, and unchanged in the relaxation-time approximation.", "Our own correction for the longest sound waves, which phono3py's mesh samples poorly, gives 12% of the conductivity.", "Tunnelling isn't calculated again for the mean values without four-phonon scattering, with one isotope of each element and in grains, but is held at 0.71 W/(m K).", "By the fitted force constants, the lowest optical mode at Γ is 66 cm⁻¹, with 75% of its kinetic energy on O (25% on O5 and 13% on O1); and the lowest mode of the waves that double the cell, at q = (1/2, 1/2, 0), is 59 cm⁻¹, moving the atoms mostly along c, with 58% of its kinetic energy on Nb and 33% on O (11% on O5).", "A separate calculation of its harmonic spectrum, by frozen waves, found no imaginary mode at its own wavevectors."]}, "run_times": {"this_property": ["Drawing of randomly displaced supercells: 5 s on 4 vCPUs (AMD EPYC).", "r²SCAN single point, 74 runs: from 13 s (160 atoms, 1 k-point) to 47 s (160 atoms, 4 k-points) on 16 vCPUs (AMD EPYC), summing to 31 min.", "r²SCAN DFPT permittivity and Born charges with their ground state (32 atoms, 30 k-points, further k-points of its own for the field's response): 64 s on 16 vCPUs (AMD EPYC).", "phono3py and FourPhonon, phonon Boltzmann transport with three-phonon scattering and randomly sampled four-phonon processes, after a fit of force constants to given forces (32 atoms, 162 three-phonon q-points): 9.7 min on 16 vCPUs (AMD EPYC).", "Together these used 11 vCPU-hours."]}}